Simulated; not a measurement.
{"formula": "Cu2MgSnS4", "space_group": "I-42m", "property": "point defect", "of": {"defect": "Al on Sn's site"}, "method": {"name": "r²SCAN supercell at one k-point, searched from several starting structures in PBEsol, corrected for its size, and set against HSE06's band edges", "program": "VASP 6.6.1, with our DFT code for the band edges and the permittivity, and pydefect 0.10.1 for the correction", "known_error": "Twenty-four acceptors' levels were 0.26 eV from measured ones on average, and mostly too deep; formation energies were 0.5 eV off for Schottky and Frenkel pairs, nearly all in halides, and a like calculation of neutral oxygen vacancies was 0.8 eV off."}, "notes": ["Charges from +1 to −1 were calculated, in a supercell of 48 atoms whose images lie 10.3 Å apart. There, at one mean-value k-point, away from Γ, VASP relaxed eight defect structures with PBEsol, and then, with r²SCAN, the best at each charge that the defect held. A relaxation stops, often at its first step in the second functional, once it is predicted to gain under 4 meV more in the first or 8 meV in the second, and that gain is counted. One that runs out of steps may have up to 50 meV left. The size correction (after Kumagai and Oba) uses a static permittivity of 9.9 to 10.2 by axis.", "Only the nearest neighbours are listed, so longer bonds may be left out.", "The remaining notes are on the crystal's structure and ground state.", "r²SCAN puts Cu's and Ag's filled d levels too high, so such a compound's gap is typically 0.6 to 1.1 eV too narrow, and can close."], "structure": {"cell": {"a": 5.523, "c": 10.813}, "sites": [["Cu", "4d", 0, 0.5, 0.25], ["Mg", "2a", 0, 0, 0], ["Sn", "2b", 0, 0, 0.5], ["S", "8i", 0.2484, 0.2484, 0.3641]], "relaxed_in": "r²SCAN", "starting_structure": "a calculated one, made by putting other elements into a structure from the Materials Project or the Crystallography Open Database and relaxing it with the learned potential PET-OMat"}, "values": {"host_band_gap_eV": 1.48, "stable_charges": [0, -1], "transition_levels": [{"charges": "0/-1", "above_valence_band_eV": 0.11, "below_conduction_band_eV": 1.37, "kind": "shallow acceptor"}], "formation_energy_with_fermi_level_at_valence_band_top_eV": {"0": 1.01, "-1": 1.12}, "formation_energy_with_fermi_level_in_mid_gap_eV": 0.38, "growth_for_these_energies": {"favours_the_defect": "most", "chemical_potentials_from_elements_at_0_K_eV": {"Al": -2.21, "Sn": -0.14}, "in_equilibrium_with": ["the phases into which the crystal would decompose, in its place", "solid SnS from the Materials Project", "solid Cu₃SnS₄ from Alexandria", "solid CuAlS₂ from the Materials Project"]}}, "ground_state": {"method": "r²SCAN", "program": "our DFT code", "energy_above_hull_meV_per_atom": 19, "magnetic_order": "none"}, "notes_on_the_results": {"notes": ["Aligned by the mean electrostatic potential, HSE06's valence-band top lies 0.73 eV below r²SCAN's, and its conduction-band bottom 0.11 eV above r²SCAN's, whose gap is 0.64 eV with the supercell's settings. These values leave out spin–orbit coupling, which narrows the ground state's gap by 0.03 eV. Unless it is said below, a deep level stays put while those edges move, so its depth changes by that edge's shift.", "The level (0/−1) is shallow: no deeper state of its hole was found by a search that began in PBEsol, and a hydrogen-like model with a calculated band mass of 0.83 free-electron masses binds it by roughly 0.11 eV.", "At a charge of −1, it has 4 S at 2.26 Å, where Sn had 4 S at 2.43 Å.", "These energies put the crystal 19 meV per atom above its competing phases of other formulas, which is within the functional's error, so it is taken as level with them, which narrows the chemical potentials' range or fixes them.", "With the Fermi level less than 0.36 eV below the conduction-band bottom its energy is below zero, so it would form until it had pushed the Fermi level back."]}, "run_times": {"this_property": ["Our DFT code, HSE06 single point with band energies (8 atoms, 5×5×5 k-mesh, bands at 1 k-point): 47 s on 16 vCPUs (AMD EPYC).", "Our DFT code, r²SCAN single point with band energies (8 atoms, 147 k-points, bands at 4 k-points): 9 s on 4 vCPUs (AMD EPYC).", "Our DFT code, r²SCAN DFPT Γ-point phonons, permittivity and Born charges with their ground state (8 atoms, 245 k-points, 980-point k-mesh for the density and further k-points of its own for the field's response): 80 s on 16 vCPUs (AMD EPYC).", "pydefect, finite-size charge corrections, 8 runs: 1 to 3 s each on 4 vCPUs, summing to 15 s.", "Its runs, timed or not, include those on the perfect crystal, and any on an element, but not those behind its hull of competing phases."]}}